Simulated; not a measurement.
{"formula": "SrAlGe", "space_group": "P-6m2", "property": "shifts of the vibrations at Γ with pressure", "method": {"name": "harmonic modes at Γ, from force constants by perturbation theory in r²SCAN, in cells with 2% less and more volume, with the shape and atoms relaxed", "program": "The DFT code, with our own scripts for the modes and their slopes", "known_error": "In our only test on a metal, Sb, the slope was nearly twice the measured one, while in 14 insulators without moments, half of 62 measured slopes, all under 10 cm⁻¹ per GPa, were met within 0.4."}, "notes": ["A Grüneisen parameter is −d ln ν/d ln V, and a slope is that times the frequency over the bulk modulus, both at zero pressure and 0 K.", "In our tests, two codes' Grüneisen parameters differed by up to 0.15 for lines above 170 cm⁻¹, and mostly by up to 0.4 for those from 90 to 150, and none under 90 was compared. For a line near 90 cm⁻¹ that pressure softens fast, they were −5.9 and −4.4.", "In our tests on 20 non-magnetic metals in r²SCAN, 1.5 times the k-points along each axis changed the highest line's Grüneisen parameter by 3% or less in 18, and by 10 and 14% in the other two.", "The k-points can move a metal's low modes far: in our tests a denser mesh raised one by half in one metal, and made a large imaginary one real in another.", "Wavevectors q are in the reciprocal axes of the conventional cell."], "caution": "Some of these results are doubtful; see the notes after them.", "values": {"highest_mode_slope_cm-1_per_GPa": 7.5, "highest_mode_gruneisen_parameter": 1.02, "least_gruneisen_parameter_of_modes_from_50_cm-1": 1.02, "modes": [{"frequency_cm-1": 66, "symmetry": "A2″", "allowed_in": "infrared", "gruneisen_parameter": 3.8, "slope_cm-1_per_GPa": 5.0, "kinetic_energy_and_motion": "Ge 54%, Al 33%"}, {"frequency_cm-1": 129, "symmetry": "E′", "allowed_in": "Raman and infrared", "gruneisen_parameter": 2.0, "slope_cm-1_per_GPa": 5.2, "kinetic_energy_and_motion": "Sr 53%, Ge 38%"}, {"frequency_cm-1": 166, "symmetry": "A2″", "allowed_in": "infrared", "gruneisen_parameter": 1.9, "slope_cm-1_per_GPa": 6.3, "kinetic_energy_and_motion": "Al 52%, Sr 41%"}, {"frequency_cm-1": 359, "symmetry": "E′", "allowed_in": "Raman and infrared", "gruneisen_parameter": 1.02, "slope_cm-1_per_GPa": 7.5, "kinetic_energy_and_motion": "Al 77%, Ge 23%; stretches Al–Ge"}], "bulk_modulus_GPa": 49, "percent_change_of_axes_for_1_percent_of_volume": {"a": 0.23, "c": 0.55}}, "structure": {"cell": {"a": 4.298, "c": 4.772}, "sites": [["Sr", "1a", 0, 0, 0], ["Al", "1d", "1/3", "2/3", 0.5], ["Ge", "1f", "2/3", "1/3", 0.5]], "relaxed_in": "r²SCAN", "starting_structure": "a calculated one from the Materials Project"}, "ground_state": {"method": "r²SCAN", "program": "dft", "energy_above_hull_meV_per_atom": 0, "magnetic_order": "none"}, "notes_on_the_results": {"notes": ["If it's really a metal, free electrons largely hide the infrared lines.", "Its harmonic spectrum, by frozen waves, leaves it unsettled whether any mode is imaginary. The lowest came out at 32i cm⁻¹ at q = (1/8, 1/8, 3/8)."]}, "run_times": {"this_property": ["r²SCAN relaxation in a fixed cell, 5 runs (3 atoms, 3,584 k-points, 1 step): 7 to 9 s each on 16 vCPUs (AMD EPYC), summing to 41 s.", "r²SCAN DFPT Γ-point phonons with their ground state, 3 runs (3 atoms, 3,150 k-points): 1.7 to 1.8 min each on 16 vCPUs (AMD EPYC), summing to 5.2 min.", "Together these used 95 vCPU-minutes."]}}